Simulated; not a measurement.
{"formula": "MnAlGeO5", "space_group": "Pnnm", "property": "orbital make-up of the electronic states", "method": {"name": "r²SCAN+U (U = 1.7 eV on Mn), with Löwdin's projections of the states", "program": "our DFT code", "known_error": "In our tests on eleven compounds of Cr to Ni, VASP's U, which acts on other orbitals than our DFT code's, gave the d states 1 to 9 points more of the valence edge, in one made the lowest empty state another band's, and moved the d states' centre up by up to 0.4 eV and the anion's p down by up to 0.6 in the five where those were compared, while another choice of orbitals often changes a share by 10 to 60% of itself."}, "notes": ["Our DFT code projects the states on free atoms' orbitals, made orthogonal by Löwdin's method, and our own script averages over energy, so counts and shares are approximate.", "A shell's centre is the mean energy of the middle 80% of its filled states, over all its element's atoms, and its marks are the means around their 10% and 90% points. Its count includes its share of the bonds, so a formally empty shell has one too.", "What a shell has below the lowest energy that is counted, as in the 2s bands of N, O and F, is left out, so its count can be short.", "Energies are from the valence-band top, and states are counted down to −12 eV, or −17 for Ge 4s. A shell may have gaps between its marks, so its centre is a mean and needn't be a level. Weight in a distant band can pull a mark far out, and the centre too.", "The U lowers the filled states of the shell that it acts on and raises the empty ones, so these figures depend on its size.", "The shares of the highest filled and the lowest empty state are means over any states that are degenerate with them. Those within 0.3 eV can differ, since a flatter band nearby can outweigh that state.", "The rest of the states lies in shells that aren't named, such as most elements' outer s, or in no orbital, as between the atoms. Most metals' empty p shells aren't projected on, so their neighbours' counts and shares take in part of that weight.", "The remaining notes are on the crystal's structure and ground state.", "In our tests on oxides, the gap in r²SCAN with a U missed measured ones by 0.5 eV on average, and was about as often too wide as too narrow.", "r²SCAN+U can choose the wrong magnetic order, or give one to a crystal that really has none."], "caution": "The crystal's structure or ground state is in some doubt; see the notes after the results.", "structure": {"cell": {"a": 8.201, "b": 8.265, "c": 5.746}, "sites": [["Mn", "4e", 0, 0, 0.2439], ["Al", "4g", 0.1207, 0.364, 0], ["Ge", "4g", 0.2501, 0.7478, 0], ["O", "4g", 0.0654, 0.1408, 0], ["O", "4g", 0.0998, 0.5968, 0], ["O", "4g", 0.4345, 0.6371, 0], ["O", "8h", 0.2484, 0.8656, 0.2498]], "relaxed_in": "r²SCAN+U (U = 1.7 eV on Mn)", "starting_structure": "a guess, made by putting other elements into another crystal's structure, and relaxing or resizing it with learned potentials"}, "values": {"filled_shells": {"Mn 3d": {"electrons_per_atom": 4.9, "centre_eV": -3.36, "lower_mark_eV": -5.7, "upper_mark_eV": -0.7}, "Al 3p": {"electrons_per_atom": 0.6, "centre_eV": -4.29, "lower_mark_eV": -6.4, "upper_mark_eV": -2.2}, "Ge 4s": {"electrons_per_atom": 0.5, "centre_eV": -8.06, "lower_mark_eV": -8.7, "upper_mark_eV": -5.5}, "Ge 4p": {"electrons_per_atom": 1.0, "centre_eV": -4.97, "lower_mark_eV": -6.5, "upper_mark_eV": -2.8}, "O 2p": {"electrons_per_atom": 5.1, "centre_eV": -3.32, "lower_mark_eV": -6.3, "upper_mark_eV": -1.2}}, "shares_within_0.3_eV_of_the_valence_band_top_percent": {"O 2p": 50, "Mn 3d": 44, "Al 3p": 1, "Ge 4p": 1, "the rest": 5}, "shares_within_0.3_eV_of_the_conduction_band_bottom_percent": {"Mn 3d": 55, "O 2p": 35, "Al 3p": 1, "Ge 4p": 1, "the rest": 7}, "shares_of_the_highest_filled_state_percent": {"O 2p": 51, "Mn 3d": 44, "the rest": 4}, "shares_of_the_lowest_empty_state_percent": {"Mn 3d": 56, "O 2p": 34, "Al 3p": 1, "Ge 4p": 1, "the rest": 8}}, "ground_state": {"method": "r²SCAN+U", "program": "our DFT code", "energy_above_hull_meV_per_atom": 0, "magnetic_order": "antiferromagnetic"}, "notes_on_the_results": {"notes": ["The remaining notes are on the crystal's structure and ground state.", "The electrons with a U may settle in several states, and this is the lowest that a search found in this cell."]}, "run_times": {"this_property": ["Our DFT code, r²SCAN+U single point with density of states (32 atoms, 45 k-points, 490-point k-mesh for the density of states, spin-polarised): 3.0 min on 16 vCPUs (AMD EPYC)."]}}